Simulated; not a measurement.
{"formula": "Mg3TeO6", "space_group": "R3", "property": "point defect", "of": {"defect": "interstitial H"}, "method": {"name": "HSE06 supercell at one k-point, with the atoms held where r²SCAN left them after a search in PBEsol, and corrected for its size", "program": "VASP 6.6.1, with our DFT code for the band gap and the permittivities, and pydefect 0.10.1 for the correction"}, "notes": ["Charges from +1 to −1 were calculated, in a supercell of 80 atoms whose images lie 10.3 Å apart. There, at one mean-value k-point, away from Γ, VASP relaxed twelve defect structures with PBEsol, and then, with r²SCAN, the best at each charge that the defect held. A relaxation stops, often at its first step in the second functional, once it is predicted to gain under 4 meV more in the first or 8 meV in the second, and that gain is counted. One that runs out of steps may have up to 50 meV left. The size correction (after Kumagai and Oba) uses a static permittivity of 8.3 to 10.4 by axis.", "VASP then ran HSE06 on four of the defect's structures and on the perfect cell, with the atoms held. Those are the states that were stable in r²SCAN or might become so, and the hybrid hasn't tested any other charge. The valence-band top is the perfect cell's highest level, moved by r²SCAN's step from its k-point to the true top, and the gap of 5.0 eV is HSE06's by our DFT code. These values leave out spin–orbit coupling, which hardly changes the ground state's gap.", "Only its likeliest places were calculated, so a lower one may have been missed. Only the nearest neighbours are listed, so longer bonds may be left out.", "The remaining notes are on the crystal's structure and ground state.", "The gap in r²SCAN is typically 20 to 30% too narrow, by our tests."], "caution": "Some of these results are doubtful; see the notes after them.", "values": {"host_band_gap_eV": 5.04, "stable_charges": [1, 0, -1], "transition_levels": [{"charges": "+1/0", "above_valence_band_eV": 4.12, "below_conduction_band_eV": 0.91}, {"charges": "0/-1", "above_valence_band_eV": 4.14, "below_conduction_band_eV": 0.9}]}, "structure": {"cell": {"a": 5.146, "c": 13.839}, "sites": [["Mg", "3a", 0, 0, 0], ["Mg", "3a", 0, 0, 0.2104], ["Mg", "3a", 0, 0, 0.4938], ["Te", "3a", 0, 0, 0.6991], ["O", "9b", 0.0352, 0.6983, 0.7698], ["O", "9b", 0.0451, 0.372, 0.2761]], "relaxed_in": "r²SCAN", "starting_structure": "a calculated one from the Open Quantum Materials Database"}, "ground_state": {"method": "r²SCAN", "program": "our DFT code", "energy_above_hull_meV_per_atom": 10, "magnetic_order": "none"}, "notes_on_the_results": {"notes": ["As the Fermi level rises through the gap, the defect's charge goes from +1 to 0, then −1. (+1/0) lies 4.12 eV above the valence-band top and 0.91 eV below the conduction-band bottom. (0/−1) lies 4.14 eV above the valence-band top and 0.90 eV below the conduction-band bottom.", "Counting from the valence-band top, the study from r²SCAN's energies, in the same gap, has (+1/0) at 4.16 eV; (0/−1) at 4.24 eV.", "At a charge of +1, it has 1 O at 1.02 Å. At a charge of 0, with one unpaired electron and 83% of the atoms' spin on one Te and four O, it has 1 O at 1.00 Å. At a charge of −1, it has 1 O at 0.98 Å.", "In r²SCAN the lowest state at a charge of −1 came from the proton's own structure, and lies 0.09 eV below the best from the other starting structures. From +1 to that state the H stays bonded to O, and one Te–O bond lengthens from 2.16 to 2.52 Å.", "The charge 0 is stable by only 0.01 eV, which is within this method's error, so it may not be stable at all. HSE06 often makes so wide a gap too narrow, by a few tenths of an eV or, in the widest, by over 2 eV, so levels may lie further from one edge or both than is given, and one just inside the true gap may be missed.", "The remaining notes are on the crystal's structure and ground state.", "The crystal lies 10 meV per atom above another structure of this formula, one from the Materials Project in space group R-3."], "on_the_method": {"known_error": "This sort of defect wasn't checked systematically, but donors' levels deeper than 0.1 eV were 0.3 eV from measured ones on average, and anion vacancies' 0.5 eV."}}, "run_times": {"this_property": ["Our DFT code, r²SCAN single point (10 atoms, 98 k-points): 8 s on 4 vCPUs (Intel Xeon).", "Our DFT code, HSE06 single point with band energies (10 atoms, 4×4×4 k-mesh, bands at 2 k-points): 26 s on 16 vCPUs (Intel Xeon).", "Our DFT code, r²SCAN single point with band energies (10 atoms, 6×6×6 k-mesh, bands at 4 k-points): 10 s on 4 vCPUs (Intel Xeon).", "Our DFT code, r²SCAN DFPT Γ-point phonons, permittivity and Born charges with their ground state (10 atoms, 98 k-points, further k-points of its own for the field's response): 26 s on 16 vCPUs (Intel Xeon).", "pydefect, finite-size charge corrections, 16 runs: 2 to 3 s each on 4 vCPUs, summing to 39 s.", "Its runs, timed or not, include those on the perfect crystal, and the semilocal search for the defect's structures."]}}